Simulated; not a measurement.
{"formula": "Zr4BN2", "space_group": "Cmcm", "property": "surface energy and work function", "of": {"face": "(0 0 1)", "terminations": ["ZrB, with Zr at 1.51 Å beneath it as cut", "Zr, with N at 0.58 Å beneath it as cut"]}, "method": {"name": "r²SCAN on a slab", "program": "dft", "known_error": "In our r²SCAN tests, work functions were 0.2 eV too low on average and up to 0.7 (37 faces of 16 crystals), and five elements' mean surface energies within 21% of measurement; compounds' are untested."}, "notes": ["The surface stress is rough: in our test on one face of a metal, it went from 0.8 to 1.9 N/m with the mesh and the thickness.", "The cut breaks 33.6 Zr–Zr (3.01 to 3.41 Å), 16.8 Zr–B (2.60 to 3.02 Å) and 5.6 Zr–N (2.25 Å) bonds per nm², for the two new faces together.", "The slab's two sides differ, so its energy and stress are their means, and any pair of numbers is in the order of the terminations.", "The slab is bare and stoichiometric. A learned potential (PET-OMat) chose its cut and starting positions, from which r²SCAN relaxed it, with its middle held. A reconstruction may have been missed, and no other thickness was tried."], "values": {"mean_surface_energy_J_per_m2": 2.12, "work_function_eV": [2.85, 3.36], "mean_tensile_surface_stress_averaged_over_directions_N_per_m": 1.0, "outer_atoms_move_out_from_slab_middle_A": [{"Zr": -0.11, "B": -0.55}, {"Zr": -0.05}]}, "structure": {"cell": {"a": 3.328, "b": 10.737, "c": 11.173}, "sites": [["Zr", "4a", 0, 0, 0], ["Zr", "4c", 0, 0.445, 0.25], ["Zr", "8f", 0, 0.2703, 0.6153], ["B", "4c", 0, 0.1077, 0.25], ["N", "8f", 0, 0.365, 0.0635]], "relaxed_in": "r²SCAN", "starting_structure": "a calculated one from the Alexandria database", "slab": {"atoms": 14, "thickness_A": 11.2, "surface_cell": {"a": 3.33, "b": 5.62, "gamma": 72.8}}}, "ground_state": {"method": "r²SCAN", "program": "dft", "energy_above_hull_meV_per_atom": 56, "magnetic_order": "none"}, "notes_on_the_results": {"notes": ["Another cut of this face gives 2.07 J/m²."]}, "run_times": {"this_property": ["The learned potential PET-OMat, first guess at the structure, which DFT may not use (14 atoms): 7 s on 4 vCPUs (Intel Xeon).", "The learned potential PET-OMat, screening and relaxations of candidate slabs, 4 runs (at most 112 atoms): from 33 s (1 face) to 7.4 min (14 faces) on 16 vCPUs, summing to 9.3 min.", "r²SCAN relaxation in a fixed cell, 4 runs (cell with vacuum): from 22 s (14 atoms, 121 k-points, 5 steps) to 2.5 min (28 atoms, 44 k-points, 7 steps) on 16 vCPUs, summing to 6.2 min.", "r²SCAN single point, 5 runs: from 26 s (14 atoms, 170 k-points, cell with vacuum) to 78 s (70 atoms, 40 k-points, cell with vacuum) on 16 vCPUs (AMD EPYC), summing to 4.5 min.", "r²SCAN single point, 2 runs (14 atoms): 53 s (1,020 k-points) and 85 s (1,080 k-points) on 4 vCPUs (Intel Xeon 6975P-C).", "r²SCAN single point (28 atoms, 612 k-points): 4 s on one H100 GPU.", "Together these used 5.5 vCPU-hours and 4 s of an H100.", "These runs were for 4 cuts of its faces together."]}}